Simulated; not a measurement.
{"series": "Loss of X from Ti(OH)3X as a radical, in the gas", "what_changes": "the ligand X", "about": "These values are gathered from the members' own records, and the series may have further members that aren't given here. A pair of members is compared in the methods that have both. The methods disagree on it if two put it in opposite orders, each by more than any stated margin, and it's otherwise too close to tell if one is within that margin. Signs are counted likewise. A percentage is null where the mean size is within the margin. Agreement between methods doesn't show that they're right.", "quantities": [{"quantity": "the reaction's enthalpy at 298 K, in kJ/mol", "methods_and_checks": ["Single points, in Gaussian bases, on PBE0-D3(BJ) structures, with shared vibrational and spin–orbit terms. CCSD(T) is in a triple-zeta basis, with MP2's correction to quadruple zeta. A member may never have been made. The check that follows covers only the members that are marked as within it. On 30 measured transition metals' bond enthalpies (nearly all to F, Cl or methyl, and none of them to Zr or Hf), ωB97M-V is off by a mean of 18 kJ/mol (4.8%), and passes the marks that were set beforehand."], "members": [{"member": "TiF(OH)3 (X = F)", "note": "It's within the check.", "ωB97M-V": 549.0, "PBE0-D3(BJ)": 550.7, "r²SCAN-D4": 587.1, "ωB97M(2)": 558.5, "CCSD(T)": 560.3}, {"member": "TiCl(OH)3 (X = Cl)", "note": "It's within the check.", "ωB97M-V": 396.1, "PBE0-D3(BJ)": 407.0, "r²SCAN-D4": 437.1, "ωB97M(2)": 407.8, "CCSD(T)": 405.3}, {"member": "Ti(NMe2)(OH)3 (X = NMe2, dimethylamido)", "note": "ωB97M-V's reaction energy is 29 kJ/mol below CCSD(T)'s 318 (both electronic), so the main value is unsure.", "ωB97M-V": 277.7, "PBE0-D3(BJ)": 282.9, "r²SCAN-D4": 298.6, "ωB97M(2)": 298.9, "CCSD(T)": 306.4}, {"member": "Ti(OH)4 (X = OH, hydroxo)", "ωB97M-V": 424.6, "PBE0-D3(BJ)": 427.0, "r²SCAN-D4": 453.9, "ωB97M(2)": 438.3, "CCSD(T)": 440.4}], "agreement": {"margin": 4.0, "all methods": {"on_each_member's_sign": {"agree": 4, "disagree": 0}, "on_each_pair's_order": {"agree": 6, "disagree": 0}}, "PBE0-D3(BJ) against ωB97M-V": {"on_each_member's_sign": {"agree": 4, "disagree": 0}, "on_each_pair's_order": {"agree": 6, "disagree": 0}, "mean_difference": 5.05, "mean_absolute_difference_as_percent_of_the_mean_size": 1.2, "mean_absolute_difference_in_changes_between_members_as_percent_of_their_mean_size": 3.6}, "r²SCAN-D4 against ωB97M-V": {"on_each_member's_sign": {"agree": 4, "disagree": 0}, "on_each_pair's_order": {"agree": 6, "disagree": 0}, "mean_difference": 32.3, "mean_absolute_difference_as_percent_of_the_mean_size": 7.8, "mean_absolute_difference_in_changes_between_members_as_percent_of_their_mean_size": 8.2}, "ωB97M(2) against ωB97M-V": {"on_each_member's_sign": {"agree": 4, "disagree": 0}, "on_each_pair's_order": {"agree": 6, "disagree": 0}, "mean_difference": 14.0, "mean_absolute_difference_as_percent_of_the_mean_size": 3.4, "mean_absolute_difference_in_changes_between_members_as_percent_of_their_mean_size": 4.4}, "CCSD(T) against ωB97M-V": {"on_each_member's_sign": {"agree": 4, "disagree": 0}, "on_each_pair's_order": {"agree": 6, "disagree": 0}, "mean_difference": 16.2, "mean_absolute_difference_as_percent_of_the_mean_size": 3.9, "mean_absolute_difference_in_changes_between_members_as_percent_of_their_mean_size": 7.5}}}, {"quantity": "the length of the bond that breaks, in Å", "methods_and_checks": ["Relaxed in PBE0-D3(BJ), in the DFT code. On 33 measured gas-phase bond lengths, PBE0-D3(BJ) is off by a mean of 0.009 Å (0.5%), and passes the marks that were set beforehand."], "members": [{"member": "TiF(OH)3 (X = F)", "PBE0-D3(BJ)": 1.77}, {"member": "TiCl(OH)3 (X = Cl)", "PBE0-D3(BJ)": 2.223}, {"member": "Ti(NMe2)(OH)3 (X = NMe2, dimethylamido)", "PBE0-D3(BJ)": 1.874}, {"member": "Ti(OH)4 (X = OH, hydroxo)", "PBE0-D3(BJ)": 1.802}]}]}